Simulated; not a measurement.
{"formula": "AuC3NH5Cl", "space_group": "P2_1/m", "property": "electric field gradients and quadrupole couplings", "method": {"name": "r²SCAN+rVV10", "program": "dft", "known_error": "These runs use's own PAW data, which differ from the ground state's."}, "notes": ["The gradients are for atoms at rest. Vzz is the tensor's principal value of largest size. A coupling is the size of eQVzz/h, for the isotope's tabulated quadrupole moment Q (Stone, IAEA, INDC(NDS)-0833, 2021). A site's number counts its element's sites in the structure's order.", "Spin–orbit coupling is left out, which can move the gradients at and beside Au. In our tests it moved some heavy elements' by next to nothing, and Bi's in Bi₂Se₃ by over half.", "Our tests had no ²H, and no ¹⁴N in a molecule. Where water or a CH₃, NH₃ or NH₄ group turns, a measured coupling is an average, and can be far smaller.", "The remaining notes are on the crystal's structure and ground state.", "A measured crystal that otherwise matches it is reported with a distortion to a lower symmetry, which the calculated one lacks.", "In a crystal of molecules, the gap in r²SCAN+rVV10 was typically 35 to 45% narrower than by G₀W₀ in our tests.", "With spin–orbit coupling a gap in r²SCAN+rVV10 is usually too narrow, so it needn't be nearer the real one than the gap without."], "structure": {"cell": {"a": 4.286, "b": 6.142, "c": 9.934, "beta": 96.21}, "sites": [["N", "2e", 0.0395, 0.25, 0.1948], ["H", "2e", 0.0057, 0.25, 0.5311], ["H", "4f", 0.2597, 0.6053, 0.6881], ["H", "4f", 0.2767, 0.1054, 0.4426], ["Au", "2e", 0.3775, 0.25, 0.9381], ["C", "2e", 0.1288, 0.25, 0.4406], ["C", "2e", 0.166, 0.25, 0.0978], ["C", "2e", 0.8902, 0.25, 0.3156], ["Cl", "2e", 0.6204, 0.25, 0.7446]], "relaxed_in": "r²SCAN+rVV10", "starting_structure": "a measured one from the Crystallography Open Database"}, "values": {"sites": {"N": {"Vzz_1e21_V_per_m2": 0.64, "asymmetry": 0.51, "isotope": "14N", "quadrupole_coupling_size_MHz": 0.319, "highest_NQR_line_MHz": 0.28}, "H1": {"Vzz_1e21_V_per_m2": 2.67, "asymmetry": 0.03, "isotope": "2H", "quadrupole_coupling_size_MHz": 0.184, "highest_NQR_line_MHz": 0.139}, "H2": {"Vzz_1e21_V_per_m2": 2.46, "asymmetry": 0.08, "isotope": "2H", "quadrupole_coupling_size_MHz": 0.17, "highest_NQR_line_MHz": 0.131}, "H3": {"Vzz_1e21_V_per_m2": 2.7, "asymmetry": 0.02, "isotope": "2H", "quadrupole_coupling_size_MHz": 0.186, "highest_NQR_line_MHz": 0.141}, "Au": {"Vzz_1e21_V_per_m2": -62.5, "asymmetry": 0.01, "Vzz_axis": "towards a neighbouring C", "isotope": "197Au", "quadrupole_coupling_size_MHz": 827, "highest_NQR_line_MHz": 414}, "C1": {"Vzz_1e21_V_per_m2": 1.3, "asymmetry": 0.01}, "C2": {"Vzz_1e21_V_per_m2": -5.14, "asymmetry": 0.04}, "C3": {"Vzz_1e21_V_per_m2": 4.55, "asymmetry": 0.17}, "Cl": {"Vzz_1e21_V_per_m2": 16.4, "asymmetry": 0.02, "isotope": "35Cl", "quadrupole_coupling_size_MHz": 32.5, "highest_NQR_line_MHz": 16.2}}}, "ground_state": {"method": "r²SCAN+rVV10", "program": "dft", "energy_above_hull_meV_per_atom": 301, "magnetic_order": "none"}, "notes_on_the_results": {"notes": ["By Löwdin's projections in the DFT code, Au's d orbitals hold 9.53 electrons, and dxy + dx²−y² − (dxz + dyz)/2 − dz² is +0.36, with z along the axis of Vzz. These counts move charge from anions to cations, so they compare only between sites with like neighbours, and to about 0.03 electron. A positive imbalance makes Vzz more positive, but uneven p orbitals, which aren't counted, often outweigh it.", "The gradient at Au is less sure than the known error says. Those of linear gold(I) were 11 to 38% too small, and those of square-planar gold(III) up to 1.9 mm/s off, most of all where the measured one is near zero.", "The remaining notes are on the crystal's structure and ground state.", "Its volume ends 8% smaller than in the measured structure from which it began. The calculation leaves out thermal and zero-point expansion.", "The crystal's relaxation began in space group P2_1 with 22 atoms in the primitive cell, and ended within 0.03 Å of the higher symmetry of space group P2_1/m."]}, "run_times": {"this_property": ["r²SCAN+rVV10 single point with electric field gradients (22 atoms, 144 k-points): 21 s on 4 vCPUs (Intel Xeon).", "r²SCAN+rVV10 single point (22 atoms, 144 k-points): 14 s on 16 vCPUs (AMD EPYC).", "Together these used 5.1 vCPU-minutes."]}}